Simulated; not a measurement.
{"formula": "ZnAl", "space_group": "R-3m", "property": "electron–phonon coupling and superconductivity", "method": {"name": "Harmonic phonons and their coupling to the electrons by linear response in r²SCAN, without spin–orbit coupling, and then the isotropic Eliashberg equations, with an assumed μ* of 0.13, the conventional value (arXiv:cond-mat/9604124), which we take at the phonons' root mean square energy", "program": "dft", "known_error": "In our tests on 39 superconductors it gave 0.3 to 5.5 times the measured transition temperature, and typically 1.3 times, on 20 its λ was typically 1.5 times the value inferred from experiment, and a few metals that hardly superconduct, or don't, got transitions of up to 12 K."}, "notes": ["The mesh of phonons stands for a supercell 12 Å wide. The electrons' smearing of 0.4 eV, with which the phonons were calculated, can hide a weak charge-density wave. For the sums over the Fermi surface, the phonons and their coupling were interpolated onto a much denser mesh.", "Our own script gets the gap at 0 K, which is Δ and not 2Δ, from the isotropic transition by Mitrović's fit, the coherence length from that gap, and the penetration depth from λ and the plasma energy, as means over directions for a crystal without defects."], "caution": "Some of these results are doubtful; see the notes after them.", "values": {"electron_phonon_coupling_lambda": 0.43, "lambda_by_the_element_that_moves": {"Zn": 0.22, "Al": 0.21}, "three_lowest_branches_share_of_lambda_percent": 30, "most_strongly_coupled_share_of_the_zone_that_gives_half_of_lambda_percent": 41, "superconducting_temperature_K": 0.49, "superconducting_temperature_at_other_mu_star_K": {"0.10": 1.0, "0.16": 0.19}, "superconducting_temperature_anisotropic_K": 0.51, "superconducting_temperature_by_mcmillans_formula_K": 0.61, "superconducting_temperature_by_allen_and_dynes_formula_K": 0.62, "superconducting_gap_meV": 0.074, "london_penetration_depth_nm": 23, "coherence_length_nm": 2900, "sommerfeld_coefficient_with_phonon_enhancement_mJ_per_K2_per_mol_of_formula_units": 2.0, "states_of_both_spins_at_fermi_level_per_eV_per_atom": 0.29, "plasma_energy_eV": 10.4, "root_mean_square_fermi_speed_1e6_m_per_s": 1.47, "coupling_weighted_logarithmic_mean_phonon_energy_meV": 17, "coupling_weighted_root_mean_square_phonon_energy_meV": 24, "lambda_times_mean_square_phonon_energy_meV2": 240, "phonon_energy_below_which_half_of_lambda_lies_meV": 19, "highest_phonon_energy_meV": 42}, "structure": {"cell": {"a": 2.806, "c": 26.819}, "sites": [["Zn", "6c", 0, 0, 0.1263], ["Al", "6c", 0, 0, 0.3762]], "relaxed_in": "r²SCAN", "starting_structure": "a calculated one from the Alexandria database"}, "ground_state": {"method": "r²SCAN", "program": "dft", "energy_above_hull_meV_per_atom": 24, "magnetic_order": "none"}, "notes_on_the_results": {"notes": ["The anisotropic transition temperature is from equations that let the gap vary over the Fermi surface, and follow the density of states away from the Fermi level. At a quarter of that temperature, the middle 90% of the states at the Fermi level have gaps of 0.066 to 0.086 meV, a spread of 26% of their mean. With a transition under 1 K, that spread is unsure, and isn't among the values.", "With an eighth of the points on the mesh for the Fermi surface, λ comes out within 1%, and the transition within 0.1 K. The full mesh's density of states is within 3% of the converged one. The phonons' own mesh wasn't refined. The phonons were calculated directly at none of the wavevectors that would double the primitive cell, so an instability there could be missed.", "The remaining notes are on the crystal's structure and ground state.", "Learned potentials relaxed some other structures of this formula and put them higher, and DFT didn't calculate them, so one may still be lower."]}, "run_times": {"this_property": ["r²SCAN single point (4 atoms, 128 k-points): 13 s on 4 vCPUs (Intel Xeon).", "r²SCAN relaxation (4 atoms, 675 k-points, 4 steps): 10 s on 4 vCPUs (Intel Xeon).", "r²SCAN relaxation (4 atoms, 3,456 k-points, 5 steps): 11 s on 16 vCPUs (Intel Xeon).", "r²SCAN DFPT electron–phonon coupling with its ground state, Boltzmann resistivity and Eliashberg equations (4 atoms, 675 k-points, 25-point q-mesh, 12,800-point fine k- and q-mesh): 38 min on 16 vCPUs (Intel Xeon).", "Together these used 10 vCPU-hours."]}}